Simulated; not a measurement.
{"formula": "Sn5Se7", "space_group": "C2/m", "property": "Mössbauer parameters", "of": {"nucleus": "119Sn"}, "method": {"name": "r²SCAN+rVV10", "program": "dft", "known_error": "In our tests its isomer shifts missed 27 measured ones by 0.12 mm/s on average, and its splittings were typically a quarter off, and too large for tin(II)."}, "notes": ["The parameters are for atoms at rest. The splitting has the sign of eQVzz, for the excited nucleus's tabulated quadrupole moment Q of −132 mb (Stone, IAEA, INDC(NDS)-0833, 2021). A site's number counts its element's sites in the structure's order.", "The isomer shift is against CaSnO₃ or SnO₂, from the density at the nucleus by a straight line that is fitted to measured shifts. How well it ranks similar crystals hasn't been tested.", "Spin–orbit coupling is left out, which can move the gradients at and beside Sn. In our tests it moved some heavy elements' by next to nothing, and Bi's in Bi₂Se₃ by over half."], "structure": {"cell": {"a": 13.224, "b": 4.012, "c": 12.471, "beta": 104.16}, "sites": [["Sn", "2a", 0, 0, 0], ["Sn", "4i", 0.1245, 0, 0.4388], ["Sn", "4i", 0.3349, 0, 0.1815], ["Se", "2d", 0, 0.5, 0.5], ["Se", "4i", 0.0131, 0, 0.7879], ["Se", "4i", 0.2697, 0, 0.6378], ["Se", "4i", 0.3524, 0, 0.9608]], "relaxed_in": "r²SCAN+rVV10", "starting_structure": "a calculated one from the Alexandria database"}, "values": {"sites": {"Sn1": {"isomer_shift_mm_per_s": 1.69, "quadrupole_splitting_mm_per_s": 0.25, "Vzz_1e21_V_per_m2": -2.8, "asymmetry": 0.66, "Vzz_axis": "at 14° to its shortest bond (to Se)"}, "Sn2": {"isomer_shift_mm_per_s": 2.44, "quadrupole_splitting_mm_per_s": -0.45, "Vzz_1e21_V_per_m2": 5.24, "asymmetry": 0.42, "Vzz_axis": "at 23° to its shortest bond (to Se)"}, "Sn3": {"isomer_shift_mm_per_s": 3.53, "quadrupole_splitting_mm_per_s": 0.88, "Vzz_1e21_V_per_m2": -10.3, "asymmetry": 0.41, "Vzz_axis": "at 55° to its shortest bond (to Se)"}}, "mean_isomer_shift_mm_per_s": 2.73}, "ground_state": {"method": "r²SCAN+rVV10", "program": "dft", "energy_above_hull_meV_per_atom": 28, "magnetic_order": "none"}, "notes_on_the_results": {"notes": ["By Löwdin's projections, Sn1's valence shell holds 1.34 s and 2.02 p electrons, of which the p orbital along the axis of Vzz holds 0.68 electrons, and the two across it 0.67 each on average; Sn2's valence shell holds 1.54 s and 1.96 p electrons, of which the p orbital along the axis of Vzz holds 0.63 electrons, and the two across it 0.66 each on average; Sn3's valence shell holds 1.87 s and 1.77 p electrons, of which the p orbital along the axis of Vzz holds 0.68 electrons, and the two across it 0.55 each on average. These counts move charge from anions to cations, so they compare only between sites with like neighbours, and to about 0.03 electron. So small an imbalance says little about the gradient. In a few test crystals an s electron was worth about +3.6 mm/s of shift, and a p electron −0.4."]}, "run_times": {"this_property": ["r²SCAN+rVV10 single point with electric field gradients, 2 runs (12 atoms): 15 s (288 k-points) and 21 s (640 k-points) on 16 vCPUs.", "r²SCAN+rVV10 single point (12 atoms, 288 k-points): 39 s on 16 vCPUs (AMD EPYC).", "Together these used 20 vCPU-minutes."]}}